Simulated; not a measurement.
{"formula": "LiLa4Cd3", "space_group": "I4/mmm", "property": "orbital make-up of the electronic states", "method": {"name": "r²SCAN, with Löwdin's projections of the states", "program": "our DFT code", "known_error": "In our tests on 61 crystals, our DFT code and VASP agreed within 0.05 eV on a centre and 1 point on a share nine times in ten, but another choice of orbitals often changes a share by 10 to 60% of itself, and typically moves a centre by 0.1 eV, or by 0.3 for an early metal's d and 0.7 for a metal's p."}, "notes": ["Our DFT code projects the states on free atoms' orbitals, made orthogonal by Löwdin's method, and our own script averages over energy, so counts and shares are approximate.", "A shell's centre is the mean energy of the middle 80% of its filled states, over all its element's atoms, and its marks are the means around their 10% and 90% points. Its count includes its share of the bonds, so a formally empty shell has one too.", "In our tests against measurement (in arXiv:1505.05245 and arXiv:2007.11150), r²SCAN put the d states of Zn and Cd 1.6 to 3.2 eV too high.", "Energies are from the Fermi level, and states are counted down to −12 eV, or −17 for La 5d and Cd 4d. A shell may have gaps between its marks, so its centre is a mean and needn't be a level. Weight in a distant band can pull a mark far out, and the centre too.", "Densities of states are of both spins, and are converged to about 5%, except beside narrow peaks and in dips. Those at the Fermi level are averaged over about 0.1 eV, so beside a steep edge they take in its tail.", "The rest of the states lies in shells that aren't named, such as most elements' outer s, or in no orbital, as between the atoms. Most metals' empty p shells aren't projected on, so their neighbours' counts and shares take in part of that weight.", "The d shell of La is wide enough to take in part of the neighbours' states, so its weight in the filled states and at the Fermi level can be too high.", "The f shell of La is empty in the free atom, so its count is mixed in from other states, and its weight in the filled states and at the Fermi level depends much on the projection."], "caution": "The crystal's structure or ground state is in some doubt; see the notes after the results.", "structure": {"cell": {"a": 5.553, "c": 15.703}, "sites": [["Li", "2a", 0, 0, 0], ["La", "8g", 0, 0.5, 0.1265], ["Cd", "2b", 0, 0, 0.5], ["Cd", "4e", 0, 0, 0.2487]], "relaxed_in": "r²SCAN", "starting_structure": "a calculated one from the Alexandria database"}, "values": {"filled_shells": {"La 5d": {"electrons_per_atom": 2.5, "centre_eV": -1.19, "lower_mark_eV": -3.7, "upper_mark_eV": -0.2}, "La 4f": {"electrons_per_atom": 0.1, "centre_eV": -0.76, "lower_mark_eV": -3.7, "upper_mark_eV": -0.1}, "Cd 4d": {"electrons_per_atom": 9.9, "centre_eV": -8.83, "lower_mark_eV": -8.9, "upper_mark_eV": -8.7}}, "states_at_the_fermi_level_per_eV_per_atom": 0.91, "mean_states_per_eV_per_atom_in_ranges_from_the_fermi_level": {"−1.5 to 0 eV": 0.86, "−0.3 to 0 eV": 0.97, "0 to 0.3 eV": 1.02, "0 to 1.5 eV": 1.21}, "shares_at_the_fermi_level_percent": {"La 5d": 76, "La 4f": 6, "Cd 4d": 1, "the rest": 18}, "states_at_the_fermi_level_per_eV_per_atom_of_its_element": {"La 5d": 1.38, "La 4f": 0.11, "Cd 4d": 0.016}}, "ground_state": {"method": "r²SCAN", "program": "our DFT code", "energy_above_hull_meV_per_atom": 11, "magnetic_order": "ferromagnetic", "kind_of_order_is_decided_in_this_method": false}, "notes_on_the_results": {"notes": ["Within 1.5 eV of the Fermi level the density of states, per eV and atom and averaged over about 0.1 eV, is highest (2.82) at the upper end of that range. Within 1.5 eV of the Fermi level it is lowest (0.47) at the lower end of that range.", "The remaining notes are on the crystal's structure and ground state.", "The magnetic order is undecided, since the lowest states are too close to rank with confidence. DFT often gives a metal weak moments that the real one lacks, so this one's may not be real."]}, "run_times": {"this_property": ["Our DFT code, r²SCAN single point with density of states (8 atoms, 7×7×7 k-mesh, 13×13×13 k-mesh for the density of states, spin-polarised): 47 s on 16 vCPUs (Intel Xeon)."]}}